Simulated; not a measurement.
{"formula": "CaPd2Bi3", "space_group": "Pmc2_1", "property": "electric field gradients and quadrupole couplings", "method": {"name": "r²SCAN+rVV10", "program": "our DFT code", "known_error": "In our tests on 74 crystals, 83 quadrupole couplings of various elements lay typically 10% from the measured ones, and within 25% four times in five, though small ones can be far off."}, "notes": ["The gradients are for atoms at rest. Vzz is the tensor's principal value of largest size. A coupling is the size of eQVzz/h, for the isotope's tabulated quadrupole moment Q (Stone, IAEA, INDC(NDS)-0833, 2021, and for Bi arXiv:2503.19488). A site's number counts its element's sites in the structure's order. The gradients are calculated with harder PAW data than usual, which can change the gradients at elements other than Bi by about a tenth.", "Spin–orbit coupling is left out, which can move the gradients at and beside Bi. In our tests it moved some heavy elements' by next to nothing, and Bi's in Bi₂Se₃ by over half."], "caution": "Some of these results are doubtful; see the notes after them.", "structure": {"cell": {"a": 4.514, "b": 8.647, "c": 7.414}, "sites": [["Ca", "2a", 0, 0.0644, 0], ["Pd", "2a", 0, 0.3433, 0.2373], ["Pd", "2b", 0.5, 0.1495, 0.713], ["Bi", "2a", 0, 0.3366, 0.6343], ["Bi", "2b", 0.5, 0.1589, 0.3245], ["Bi", "2b", 0.5, 0.3838, 0.9763]], "relaxed_in": "r²SCAN+rVV10", "starting_structure": "a calculated one from the Alexandria database"}, "values": {"sites": {"Ca": {"Vzz_1e21_V_per_m2": 0.72, "asymmetry": 0.03, "isotope": "43Ca", "quadrupole_coupling_size_MHz": 0.707, "highest_NQR_line_MHz": 0.151}, "Pd1": {"Vzz_1e21_V_per_m2": 3.67, "asymmetry": 0.86, "isotope": "105Pd", "quadrupole_coupling_size_MHz": 58.6, "highest_NQR_line_MHz": 15.9}, "Pd2": {"Vzz_1e21_V_per_m2": -2.94, "asymmetry": 0.15, "isotope": "105Pd", "quadrupole_coupling_size_MHz": 46.9, "highest_NQR_line_MHz": 14.0}, "Bi1": {"Vzz_1e21_V_per_m2": -23.0, "asymmetry": 0.2, "Vzz_axis": "along b", "isotope": "209Bi", "quadrupole_coupling_size_MHz": 235, "highest_NQR_line_MHz": 39.0}, "Bi2": {"Vzz_1e21_V_per_m2": 12.6, "asymmetry": 0.69, "Vzz_axis": "towards a neighbouring Pd", "isotope": "209Bi", "quadrupole_coupling_size_MHz": 129, "highest_NQR_line_MHz": 20.6}, "Bi3": {"Vzz_1e21_V_per_m2": 37.8, "asymmetry": 0.89, "Vzz_axis": "at 65° to its shortest bond (to Pd)", "isotope": "209Bi", "quadrupole_coupling_size_MHz": 386, "highest_NQR_line_MHz": 60.0}}}, "ground_state": {"method": "r²SCAN+rVV10", "program": "our DFT code", "energy_above_hull_meV_per_atom": 60, "magnetic_order": "none"}, "notes_on_the_results": {"notes": ["At Bi2, a coarser mesh of k-points changes the gradient by 6%.", "By Löwdin's projections, Bi1's p orbital along the axis of Vzz holds 1.16 electrons, and the two across it 1.02 each on average; Bi2's p orbital along the axis of Vzz holds 1.12 electrons, and the two across it 1.18 each on average; Bi3's p orbital along the axis of Vzz holds 0.93 electrons, and the two across it 1.11 each on average. These counts move charge from anions to cations, so they compare only between sites with like neighbours, and to about 0.03 electron. In our tests an imbalance of under 0.2 electron followed the gradient poorly.", "The gradient at Pd1 and Pd2 is what is left of large parts that cancel. In our repeats of gradients over 0.3 × 10²¹ V/m² that passed our other checks, our DFT code's and VASP's sizes differed by over a quarter at 3 of 36 sites of Pd and 12 of 55 of Pt.", "At Ca, Pd1 and Pd2, a coarser mesh of k-points may change the gradient by up to a quarter, or by 0.04 × 10²¹ V/m² where it is small.", "Where the asymmetry is near 1, Vzz's sign and axis say little."]}, "run_times": {"this_property": ["Our DFT code, r²SCAN+rVV10 single point with electric field gradients, 2 runs (12 atoms, 800 eV cutoff): 91 s (600 k-points) and 1.7 min (320 k-points) on 16 vCPUs.", "Our DFT code, r²SCAN+rVV10 single point (12 atoms, 320 k-points): 23 s on 16 vCPUs (AMD EPYC).", "Together these used 57 vCPU-minutes."]}}